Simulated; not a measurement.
{"formula": "Mg2NiCl6", "space_group": "C2/m", "property": "effective masses", "method": {"name": "r²SCAN+U+rVV10 without spin–orbit coupling or phonons, as the bare bands' conductivity masses, averaged over each edge's carriers at 300 K", "program": "The DFT code and BoltzTraP2 26.3.1"}, "notes": ["A carrier's mass is the harmonic mean over directions.", "The distance to the next band is the least at one k-point, among the states within 0.1 eV of the edge.", "The moments are held in their order, which a real crystal may have lost at 300 K. Another order, even of nearly the same energy, can halve or double a heavy mass.", "Values are capped at 50 mₑ. A heavier mass is only rough, and the interpolation's noise can make it far too light.", "These masses can depend strongly on the U, and with the same U two codes differed by a quarter in one of our tests. Real carriers in such a crystal may hop as small polarons, which are left out.", "The remaining notes are on the crystal's structure and ground state.", "In our tests on five chlorides and bromides, the gap in r²SCAN with a U was up to 1.5 eV too narrow.", "r²SCAN+U+rVV10 can choose the wrong magnetic order, or give one to a crystal that really has none."], "caution": "Some of these results are doubtful; see the notes after them.", "values": {"electron_mass_mₑ": 6.9, "electron_masses_by_direction_mₑ": {"along b": 2.4, "at 11° from [101]": "over 50", "at 14° from [10−1]": "over 50"}, "electron_mass_within_layers_mₑ": 4.6, "electron_density_of_states_mass_mₑ": 12, "effective_density_of_conduction_states_at_300_K_per_cm3": 1.1e+21, "distance_to_the_next_conduction_band_of_its_spin_eV": 0.02, "hole_mass_mₑ": 2.2, "hole_masses_by_direction_mₑ": {"along b": 0.77, "at 26° from [101]": 36, "along [10−1]": "over 50"}, "hole_mass_within_layers_mₑ": 1.5, "hole_density_of_states_mass_mₑ": 4.8, "effective_density_of_valence_states_at_300_K_per_cm3": 2.6e+20, "distance_to_the_next_valence_band_of_its_spin_eV": 0.05}, "structure": {"cell": {"a": 13.163, "b": 3.567, "c": 8.492, "beta": 105.35}, "sites": [["Mg", "4i", 0.3343, 0, 0.6696], ["Ni", "2a", 0, 0, 0], ["Cl", "4i", 0.0301, 0, 0.2931], ["Cl", "4i", 0.3015, 0, 0.3657], ["Cl", "4i", 0.371, 0, 0.9724]], "relaxed_in": "r²SCAN+U+rVV10 (U = 2.4 eV on Ni)", "starting_structure": "a calculated one from the Alexandria database"}, "ground_state": {"method": "r²SCAN+U+rVV10", "program": "dft", "energy_above_hull_meV_per_atom": 6, "magnetic_order": "antiferromagnetic"}, "notes_on_the_results": {"notes": ["Electrons: 2.36 mₑ along b, 100 at 11° from [101] and 320 at 14° from [10−1], with a harmonic mean of 6.88. Within the layers the mass runs from 2.36 mₑ along b to 110 at 25° from [101], with a harmonic mean of 4.62, or 4.51 with the heavier counted as 50. Their density-of-states mass, with all bands and valleys, is 12.5 mₑ. At the edge's own wavevector, the next band of its spin lies 0.13 eV higher. Among the states within 0.1 eV of the edge, that vertical distance falls to about 0.02 eV.", "Holes: 0.77 mₑ along b, 35.7 at 26° from [101] and 420 along [10−1], with a harmonic mean of 2.25. Within the layers the mass runs from 0.77 mₑ along b to 35.7 at 25° from [101], with a harmonic mean of 1.50. Their density-of-states mass, with all bands and valleys, is 4.77 mₑ. At the edge's own wavevector, the next band of its spin lies 0.20 eV lower. Among the states within 0.1 eV of the edge, that vertical distance falls to about 0.05 eV.", "The magnetic cell is twice as large as the crystal's primitive cell. That folds the bands, so the next band can be the same one, brought from another wavevector."], "on_the_method": {"known_error": "We have no test on magnets or on bands as narrow as its electrons', whose masses depend strongly on the functional and the U, and whose real carriers often hop as small polarons."}}, "run_times": {"this_property": ["r²SCAN+U+rVV10 single point with band energies, 6 runs (18 atoms, 135 k-points, spin-polarised): from 10 s (bands at 2 k-points) to 2.7 min (bands at 320 k-points) on 16 vCPUs, summing to 5.2 min.", "BoltzTraP2, band interpolation and Boltzmann transport (18 atoms, 12 bands, 488 irreducible k-points): 5 s on 4 vCPUs (Intel Xeon).", "Together these used 84 vCPU-minutes."]}}